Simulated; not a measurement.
{"formula": "As2Te3", "space_group": "C2/m", "property": "the elastic constants, and the bulk, shear and Young's moduli", "method": {"name": "small strains, starting from the crystal as relaxed in LDA", "program": "our DFT code", "run_in": "LDA", "as_run": ["Our DFT code strained the relaxed crystal, in LDA."], "by_quantity": ["bulk modulus: LDA, Hill's mean"], "in_general": "The cell is strained slightly along each independent direction, its atoms are relaxed, and the elastic constants are read from the stresses, in the ground state's own method and magnetic order. The moduli are Hill's means for a dense polycrystal at 0 K. They say how a perfect crystal gives at first, and nothing of when it yields or breaks. Our DFT code, VASP or ABINIT gives the forces and stresses, and our own scripts fit the constants to them. Outside our DFT code they also relax the atoms, and they correct VASP's stress for its cutoff."}, "notes": ["Our DFT code strained the relaxed crystal, in LDA."], "caution": "Some of these results are doubtful; see the notes after them.", "values": {"bulk_modulus_in_GPa": 38, "shear_modulus_in_GPa": 26, "Young's_modulus_in_GPa": 64}, "structure": {"cell": {"a": 13.946, "b": 4.006, "c": 9.667, "beta": 96.41}, "sites": [["As", "4i", 0.1134, 0, 0.4479], ["As", "4i", 0.2999, 0, 0.8583], ["Te", "4i", 0.1223, 0, 0.9609], ["Te", "4i", 0.2819, 0, 0.3418], ["Te", "4i", 0.4729, 0, 0.7161]], "relaxed_in": "LDA", "starting_structure": "a measured one from the Crystallography Open Database"}, "notes_on_the_results": {"notes": ["Elastic constants in GPa (atoms relaxed under strains of about 1%, x along a and y in the plane of a and b): C₁₁ = 61.3, C₁₂ = 12.4, C₁₃ = 15.1, C₂₂ = 104, C₂₃ = 37.6, C₃₃ = 58.8, C₄₄ = 51.4, C₅₅ = 26.0, C₆₆ = 20.8, C₁₅ = −10.4, C₂₅ = 16.1, C₃₅ = 2.8, C₄₆ = 14.0.", "A polycrystal, by Hill's mean: bulk modulus 37.5 GPa, shear modulus 26.2 GPa, Young's modulus 63.7 GPa, Poisson's ratio 0.22. The crystal is so anisotropic that the mean is only a rough guide, since Reuss's and Voigt's bounds put the shear modulus between 22.2 and 30.2 GPa."]}, "run_times": {"this_calculation": ["Our DFT code, LDA relaxation in a fixed cell for the elastic constants, 9 runs (10 atoms, 1,176 k-points): from 43 s (3 steps) to 5.9 min (7 steps) on 16 vCPUs, summing to 21 min.", "Our DFT code, LDA single point for the elastic constants (10 atoms, 1,176 k-points): 15 s on 16 vCPUs (AMD EPYC).", "Together these used 5.5 vCPU-hours."]}}